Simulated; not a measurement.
{"material": "NiSi", "space_group": "Pnma (62)", "method": "Plane-wave PAW DFT in our DFT code, on a perfect, fully ordered crystal, which may really be disordered, or stable only at another pressure or temperature. The main method, r²SCAN, relaxed it at 0 K within its space group, and searched its primitive cell for a lower electronic or magnetic state. Its Fermi surface is in r²SCAN, PBEsol, LAK (the meta-GGA of Lebeda, Aschebrock and Kümmel) and HSE06, all from that structure and any moments, with no further search. Spin–orbit coupling is left out unless it's named. The interpolated bands were cut into sheets at a row of energies, for a thermal mean at 295 K, and Chambers's formula was summed over the electrons' semiclassical orbits on them, without magnetic breakdown. Except in any section on phonons, the scattering isn't calculated. Every state is assumed to have either the same mean free path λ or the same relaxation time, whose size then cancels from the weak-field Hall coefficient.", "definitions": "The Hall tensor R is that of E = (R B) × J, and is negative for electrons. Its mean is a third of its trace. The Hall density is 1/|eR|, from that mean, and counts the carriers only for a single round pocket. ρλ is the resistivity times an equal path, and its mean is that of the mean conductivity. The Hall mobility is the size of the mean R over the mean resistivity, so in an anisotropic metal it mixes directions. It's left out where the anisotropy is extreme, or puts it above the mobility for every choice of axes. The ballistic conductance is per area of the named plane. x lies along a, y in the plane of a and b, and z at right angles to both.", "tests": "Our tests, as shares of a Hall tensor's largest component (or of 0.5e-10 m³/C, if that is more), for assumed scattering: in the main method, finer meshes and sheets moved about 4,000 metals' tensors at 0 K by a median 0.3%, about one in 100 by over 10%, and the worst by 56%. Our own sum over the triangles stands in for the orbits where the usual sheets failed, where ρλ differs over tenfold between directions, or where the tensors at 0 and 295 K lie very far apart. In PBEsol, VASP with BoltzTraP2 repeated 131 cells of up to 8 atoms within a median 2.5% for equal paths and 5% for equal times, though a tenth were over about 20% off, and the worst 73%. The finer settings moved the mean transverse magnetoresistance at 100 T nm by a median 0.3% of itself and up to 20%, where it's over 0.001%. HSE06's k-mesh is twice as coarse as the others', and neither it nor the phonons' meshes were tested.", "lab_check": "Our Hall coefficients missed their lab check, which was fixed beforehand for equal paths. In 15 nonmagnetic compounds at room temperature, two of them silicides and none an aluminide, the main method's differed from the measured ones by a median 59%, with one sign wrong, and 5 of 14 elements' signs were wrong too. For equal times the compounds' differed by 57%, with no sign wrong. With the phonons' own scattering they differed by 39%, with no sign wrong, in the 14 that gave a value. Most of the measurements are of films or were read off figures, and three doubtful ones were left out. Other studies of three of our worst misses, which we looked for only afterwards, differ from those used by up to tenfold and lie nearer to ours, so these figures may overstate our errors up to twofold.", "series": ["Wiring metals, liners' compounds and the leading candidates: Hall coefficients", "The Ni–Si system: Hall coefficients", "Crystals in Pnma with 4 Si and 4 X in the primitive cell: Hall coefficients", "Crystals in Pnma with 4 Ni and 4 X in the primitive cell: Hall coefficients"], "with_the_phonons'_scattering": {"method": "The linearised Boltzmann equation was solved at 295 K, at each functional's own 0 K lattice and without spin–orbit coupling, with harmonic phonons and their couplings from density-functional perturbation theory. It leaves out thermal expansion, anharmonicity, defects and all other scattering. The mean free path is ρλ over the resistivity, averaged over three axes.", "by_method": {"r²SCAN": {"Hall_coefficient_1e-10_m3_C": {"field along a": 0.252, "field along b": -3.34, "field along c": 0.271, "mean": -0.938}, "resistivity_uohm_cm": {"along a": 8.66, "along b": 9.55, "along c": 9.25, "mean": 9.14}, "mean_free_path_nm": 13.9, "Hall_mobility_cm2_V_s": 10.0, "cell_lengths_A": [5.111, 3.345, 5.569]}}, "the_resistivity's_lab_check": "This method missed its lab check. At room temperature the main method differed from the measured phonon-limited resistivities of 10 compounds by a factor of 1.6 on average (7 too low). Studies of one compound can differ by 70%. It differed from 16 less certain values, most of which include defects' resistance, by a factor of 1.9 on average (15 too low)."}, "Hall_coefficient_at_295_K_for_assumed_scattering_1e-10_m3_C": {"r²SCAN": {"equal_mean_free_paths": {"field along a": 0.792, "field along b": -3.82, "field along c": 0.402, "mean": -0.874}, "equal_relaxation_times": {"field along a": 1.02, "field along b": -2.97, "field along c": 1.23, "mean": -0.24}}, "PBEsol": {"equal_mean_free_paths": {"field along a": 0.71, "field along b": -3.75, "field along c": 0.398, "mean": -0.881}, "equal_relaxation_times": {"field along a": 0.928, "field along b": -2.89, "field along c": 1.12, "mean": -0.279}}, "LAK": {"equal_mean_free_paths": {"field along a": 0.82, "field along b": -3.86, "field along c": 0.396, "mean": -0.88}, "equal_relaxation_times": {"field along a": 1.08, "field along b": -3.03, "field along c": 1.3, "mean": -0.213}}, "HSE06": {"equal_mean_free_paths": {"field along a": 0.689, "field along b": -3.81, "field along c": 0.328, "mean": -0.931}, "equal_relaxation_times": {"field along a": 0.696, "field along b": -3.02, "field along c": 0.857, "mean": -0.488}}}, "its_mean_for_equal_paths": {"sign": "All 4 methods with a value have it negative, though they share that assumption.", "range_across_methods_1e-10_m3_C": 0.057, "as_percent_of_their_mean_size": 6.4}, "from_that_mean": {"r²SCAN": {"sign": "as of electrons", "Hall_density_1e22_per_cm3": 7.14, "Hall_density_per_atom": 0.849, "Hall_mobility_for_each_nm_of_path_cm2_V_s": 0.697}, "PBEsol": {"sign": "as of electrons", "Hall_density_1e22_per_cm3": 7.09, "Hall_density_per_atom": 0.843, "Hall_mobility_for_each_nm_of_path_cm2_V_s": 0.71}, "LAK": {"sign": "as of electrons", "Hall_density_1e22_per_cm3": 7.09, "Hall_density_per_atom": 0.844, "Hall_mobility_for_each_nm_of_path_cm2_V_s": 0.695}, "HSE06": {"sign": "as of electrons", "Hall_density_1e22_per_cm3": 6.7, "Hall_density_per_atom": 0.798, "Hall_mobility_for_each_nm_of_path_cm2_V_s": 0.743}}, "by_band_in_r²SCAN_for_equal_paths": {"about": "The bands near the Fermi level, upwards in energy, but for those with next to no part. Two that a screw axis sticks together on a face of the zone count as one.", "bands": [{"percent_of_the_conductivity": 48.9, "part_of_the_mean_Hall_coefficient_1e-10_m3_C": 1.26}, {"percent_of_the_conductivity": 51.1, "part_of_the_mean_Hall_coefficient_1e-10_m3_C": -2.14}]}, "magnetoresistance": {"about": "The rise of the resistivity in a field, in % and to no finer than 0.001, for equal paths. It depends only on the field times the path. A mean is over fields and currents along x, y and z. These values have no lab check.", "transverse_mean": {"r²SCAN": {"100 T nm": 1.1, "1000 T nm": 26.0}, "PBEsol": {"100 T nm": 1.2, "1000 T nm": 26.0}, "LAK": {"100 T nm": 1.1, "1000 T nm": 26.0}, "HSE06": {"100 T nm": 1.1, "1000 T nm": 26.0}}, "longitudinal_mean": {"r²SCAN": {"100 T nm": 0.35, "1000 T nm": 8.4}, "PBEsol": {"100 T nm": 0.38, "1000 T nm": 8.7}, "LAK": {"100 T nm": 0.34, "1000 T nm": 8.2}, "HSE06": {"100 T nm": 0.32, "1000 T nm": 8.1}}, "in_r²SCAN_at_100_T_nm": {"field along x": {"current along x": 0.14, "current along y": 0.42, "current along z": 2.2}, "field along y": {"current along x": 0.36, "current along y": 0.53, "current along z": 0.67}, "field along z": {"current along x": 1.5, "current along y": 1.8, "current along z": 0.37}}}, "Fermi_surface": {"r²SCAN": {"rho_lambda_1e-16_ohm_m2": {"along a": 10.6, "along b": 13.1, "along c": 14.6, "mean": 12.6}, "mean_speed_1e5_m_s": 7.54, "ballistic_conductance_1e15_S_m2": {"(001)": 0.51, "(100)": 0.641, "(010)": 0.564, "(110)": 0.605, "(101)": 0.624, "(011)": 0.563, "(111)": 0.612}}, "PBEsol": {"rho_lambda_1e-16_ohm_m2": {"along a": 10.5, "along b": 12.8, "along c": 14.5, "mean": 12.4}, "mean_speed_1e5_m_s": 7.23, "ballistic_conductance_1e15_S_m2": {"(001)": 0.514, "(100)": 0.648, "(010)": 0.573, "(110)": 0.617, "(101)": 0.632, "(011)": 0.57, "(111)": 0.621}}, "LAK": {"rho_lambda_1e-16_ohm_m2": {"along a": 10.8, "along b": 13.2, "along c": 14.6, "mean": 12.7}, "mean_speed_1e5_m_s": 7.47, "ballistic_conductance_1e15_S_m2": {"(001)": 0.51, "(100)": 0.631, "(010)": 0.559, "(110)": 0.599, "(101)": 0.619, "(011)": 0.559, "(111)": 0.607}}, "HSE06": {"rho_lambda_1e-16_ohm_m2": {"along a": 10.8, "along b": 12.7, "along c": 14.6, "mean": 12.5}, "mean_speed_1e5_m_s": 9.52, "ballistic_conductance_1e15_S_m2": {"(001)": 0.51, "(100)": 0.629, "(010)": 0.574, "(110)": 0.611, "(101)": 0.622, "(011)": 0.572, "(111)": 0.616}}}, "at_0_K": {"Hall_coefficient_1e-10_m3_C": {"r²SCAN": {"equal_mean_free_paths": {"field along a": 0.79, "field along b": -3.82, "field along c": 0.408, "mean": -0.875}, "equal_relaxation_times": {"field along a": 1.02, "field along b": -2.98, "field along c": 1.24, "mean": -0.242}}}, "largest_change_of_a_component_with_finer_meshes_and_sheets_in_r²SCAN": {"equal_mean_free_paths": {"1e-10_m3_C": 0.003, "percent_of_the_largest_component": 0.1}, "equal_relaxation_times": {"1e-10_m3_C": 0.003, "percent_of_the_largest_component": 0.1}}}, "second_code": {"method": "VASP 6.6.1's PBEsol bands on the same structure, interpolated by BoltzTraP2 and summed at 295 K by our own code. That interpolation converges slowly where bands cross, so its values on a coarser mesh are given too.", "Hall_coefficient_1e-10_m3_C_from_9044_distinct_k_points": {"equal_mean_free_paths": {"field along a": 0.696, "field along b": -3.75, "field along c": 0.375, "mean": -0.894}, "equal_relaxation_times": {"field along a": 0.913, "field along b": -2.8, "field along c": 1.12, "mean": -0.257}}, "Hall_coefficient_1e-10_m3_C_from_3822_distinct_k_points": {"equal_mean_free_paths": {"field along a": 0.699, "field along b": -3.77, "field along c": 0.378, "mean": -0.897}, "equal_relaxation_times": {"field along a": 0.855, "field along b": -2.76, "field along c": 1.1, "mean": -0.267}}, "largest_difference_from_dft's_PBEsol_as_percent_of_its_largest_component": {"equal_mean_free_paths": 0.6, "equal_relaxation_times": 2.8}}, "copper_calculated_likewise": {"Hall_coefficient_at_295_K_1e-10_m3_C": {"with_the_phonons'_scattering": {"r²SCAN": -0.399, "PBEsol": -0.389, "RPBE": -0.477}, "equal_mean_free_paths": {"r²SCAN": -0.357, "PBEsol": -0.358, "LAK": -0.35, "HSE06": -0.375}, "equal_relaxation_times": {"r²SCAN": -0.452, "PBEsol": -0.453, "LAK": -0.444, "HSE06": -0.472}}, "transverse_magnetoresistance_at_100_T_nm_percent": {"r²SCAN": 0.027, "PBEsol": 0.027, "LAK": 0.027, "HSE06": 0.028}}, "structure_in_r²SCAN": {"conventional_cell": {"lengths_A": [5.111, 3.3447, 5.5689], "angles_deg": [90.0, 90.0, 90.0]}, "primitive_vectors_A": [[5.111, 0.0, 0.0], [0.0, 3.3447, 0.0], [0.0, 0.0, 5.5689]], "fractional_sites": [["Ni", 0.0077, 0.25, 0.6889], ["Ni", 0.4923, 0.75, 0.1889], ["Ni", 0.9923, 0.75, 0.3111], ["Ni", 0.5077, 0.25, 0.8111], ["Si", 0.1788, 0.25, 0.0834], ["Si", 0.3212, 0.75, 0.5834], ["Si", 0.8212, 0.75, 0.9166], ["Si", 0.6788, 0.25, 0.4166]]}, "run_times": ["r²SCAN relaxation of the crystal, with a search for lower electronic states, in our DFT code (8 atoms): 132 s on 16 vCPUs (AMD EPYC).", "r²SCAN Fermi sheets at 295 K, with their orbits in a magnetic field, in our DFT code (8 atoms): 262 s on 16 vCPUs (Intel Xeon).", "r²SCAN Fermi sheets at 0 K, with their orbits in a magnetic field, in our DFT code, 2 runs (8 atoms): 106 to 460 s each on 16 vCPUs (Intel Xeon).", "PBEsol Fermi sheets at 295 K, with their orbits in a magnetic field, in our DFT code (8 atoms): 853 s on 16 vCPUs (Intel Xeon).", "LAK Fermi sheets at 295 K, with their orbits in a magnetic field, in our DFT code (8 atoms): 221 s on 16 vCPUs (Intel Xeon).", "HSE06 Fermi sheets at 295 K, with their orbits in a magnetic field, in our DFT code (8 atoms): 247 s on 16 vCPUs (Intel Xeon).", "r²SCAN phonons and their Hall coefficient, in our DFT code (8 atoms): 1,847 s on 32 vCPUs (Intel Xeon)."]}